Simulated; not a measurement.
{"formula": "TaTe3", "space_group": "Cmcm", "property": "orbital make-up of the electronic states", "method": {"name": "r²SCAN+rVV10, with Löwdin's projections of the states", "program": "our DFT code", "known_error": "In our tests on 61 crystals, our DFT code and VASP agreed within 0.05 eV on a centre and 1 point on a share nine times in ten, but another choice of orbitals often changes a share by 10 to 60% of itself, and typically moves a centre by 0.1 eV, or by 0.3 for an early metal's d and 0.7 for a metal's p."}, "notes": ["Our DFT code projects the states on free atoms' orbitals, made orthogonal by Löwdin's method, and our own script averages over energy, so counts and shares are approximate.", "A shell's centre is the mean energy of the middle 80% of its filled states, over all its element's atoms, and its marks are the means around their 10% and 90% points. Its count includes its share of the bonds, so a formally empty shell has one too.", "Energies are from the Fermi level, and states are counted down to −17 eV. A shell may have gaps between its marks, so its centre is a mean and needn't be a level. Weight in a distant band can pull a mark far out, and the centre too.", "Densities of states are of both spins, and are converged to about 5%, except beside narrow peaks and in dips. Those at the Fermi level are averaged over about 0.1 eV, so beside a steep edge they take in its tail.", "The rest of the states lies in shells that aren't named, such as most elements' outer s, or in no orbital, as between the atoms. Most metals' empty p shells aren't projected on, so their neighbours' counts and shares take in part of that weight.", "These states are calculated without spin–orbit coupling, which would split Ta 5d and Te 5p."], "caution": "The crystal's structure or ground state is in some doubt; see the notes after the results.", "structure": {"cell": {"a": 3.641, "b": 13.544, "c": 8.717}, "sites": [["Ta", "4c", 0, 0.2378, 0.25], ["Te", "4c", 0, 0.5817, 0.25], ["Te", "8f", 0, 0.1491, 0.5663]], "relaxed_in": "r²SCAN+rVV10", "starting_structure": "a calculated one from the Alexandria database"}, "values": {"filled_shells": {"Ta 5d": {"electrons_per_atom": 4.1, "centre_eV": -2.7, "lower_mark_eV": null, "upper_mark_eV": -0.7}, "Te 5s": {"electrons_per_atom": 1.8, "centre_eV": -11.3, "lower_mark_eV": -12.8, "upper_mark_eV": -6.8}, "Te 5p": {"electrons_per_atom": 4.1, "centre_eV": -3.04, "lower_mark_eV": -5.8, "upper_mark_eV": -0.9}}, "states_at_the_fermi_level_per_eV_per_atom": 0.43, "mean_states_per_eV_per_atom_in_ranges_from_the_fermi_level": {"−1.5 to 0 eV": 0.69, "−0.3 to 0 eV": 0.41, "0 to 0.3 eV": 0.37, "0 to 1.5 eV": 0.38}, "shares_at_the_fermi_level_percent": {"Te 5p": 64, "Ta 5d": 29, "Te 5s": 3, "the rest": 4}, "states_at_the_fermi_level_per_eV_per_atom_of_its_element": {"Ta 5d": 0.51, "Te 5s": 0.019, "Te 5p": 0.37}}, "ground_state": {"method": "r²SCAN+rVV10", "program": "our DFT code", "energy_above_hull_meV_per_atom": 15, "magnetic_order": "none"}, "notes_on_the_results": {"notes": ["Part of Ta 5d lies far down, among the s bands, which pull its lower mark down to −7.9 eV, so that isn't given as a value.", "Within 1.5 eV of the Fermi level the density of states, per eV and atom and averaged over about 0.1 eV, is highest (1.04) at −1.25 eV. Within 1.5 eV of the Fermi level it is lowest (0.26) at +0.45 eV.", "The remaining notes are on the crystal's structure and ground state.", "Another structure of this formula, one built by analogy with a form of TaSe₃, in space group P2_1/m, lies 13 meV per atom below the crystal."]}, "run_times": {"this_property": ["Our DFT code, r²SCAN+rVV10 single point with density of states (8 atoms, 400 k-points, 2,888-point k-mesh for the density of states): 36 s on 16 vCPUs (AMD EPYC)."]}}